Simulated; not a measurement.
{"series": "Ions by the loss of F from GeF₄₋ₙClₙ, in the gas", "what_changes": "the number of F ligands that Cl replaces, n", "about": "These values are gathered from the members' own records, and the series may have further members that aren't given here. A pair of members is compared in the methods that have both. The methods disagree on it if two put it in opposite orders, each by more than any stated margin, and it's otherwise too close to tell if one is within that margin. Signs are counted likewise. A percentage is null where the mean size is within the margin. Agreement between methods doesn't show that they're right.", "quantities": [{"quantity": "the threshold at 0 K of dissociative attachment, with the electron on what is lost, in eV", "methods_and_checks": ["A threshold is the least energy that an electron has to bring for the parts at rest, with no barrier or resonance calculated, and a negative one means that the step gives out energy. Single points in PySCF, in a triple-zeta basis with diffuse functions (quadruple zeta for CCSD(T)), on ωB97X-D3(BJ) structures, with a shared spin–orbit shift and, unless the value is vertical, zero-point energy. A member may never have been made. Each ion has the lowest form that any start reached. Other isomers weren't searched for, and may lie lower. Thresholds of attachment aren't checked against measurements."], "members": [{"member": "e⁻ + GeF4 → GeF3 + F⁻", "ωB97M-V": 1.86, "PBE0-D3(BJ)": 1.86, "r²SCAN-D4": 1.88, "B2GP-PLYP-D3(BJ)": 1.93, "CCSD(T)": 2.09}, {"member": "e⁻ + GeF3Cl → GeF2Cl + F⁻", "ωB97M-V": 1.83, "PBE0-D3(BJ)": 1.82, "r²SCAN-D4": 1.83, "B2GP-PLYP-D3(BJ)": 1.87, "CCSD(T)": 2.03}, {"member": "e⁻ + GeF2Cl2 → GeFCl2 + F⁻", "ωB97M-V": 1.79, "PBE0-D3(BJ)": 1.76, "r²SCAN-D4": 1.78, "B2GP-PLYP-D3(BJ)": 1.81, "CCSD(T)": 1.96}, {"member": "e⁻ + GeFCl3 → GeCl3 + F⁻", "ωB97M-V": 1.73, "PBE0-D3(BJ)": 1.68, "r²SCAN-D4": 1.7, "B2GP-PLYP-D3(BJ)": 1.73, "CCSD(T)": 1.87}], "agreement": {"margin": 0.05, "all methods": {"on_each_member's_sign": {"agree": 4, "disagree": 0}, "on_each_pair's_order": {"agree": 4, "disagree": 0, "too_close_to_tell": 2}}, "PBE0-D3(BJ) against ωB97M-V": {"on_each_member's_sign": {"agree": 4, "disagree": 0}, "on_each_pair's_order": {"agree": 4, "disagree": 0, "too_close_to_tell": 2}, "mean_difference": -0.0225, "mean_absolute_difference_as_percent_of_the_mean_size": 1.2, "mean_absolute_difference_in_changes_between_members_as_percent_of_their_mean_size": 39.5}, "r²SCAN-D4 against ωB97M-V": {"on_each_member's_sign": {"agree": 4, "disagree": 0}, "on_each_pair's_order": {"agree": 4, "disagree": 0, "too_close_to_tell": 2}, "mean_difference": -0.005, "mean_absolute_difference_as_percent_of_the_mean_size": 0.8, "mean_absolute_difference_in_changes_between_members_as_percent_of_their_mean_size": 37.2}, "B2GP-PLYP-D3(BJ) against ωB97M-V": {"on_each_member's_sign": {"agree": 4, "disagree": 0}, "on_each_pair's_order": {"agree": 4, "disagree": 0, "too_close_to_tell": 2}, "mean_difference": 0.0325, "mean_absolute_difference_as_percent_of_the_mean_size": 1.8, "mean_absolute_difference_in_changes_between_members_as_percent_of_their_mean_size": 53.5}, "CCSD(T) against ωB97M-V": {"on_each_member's_sign": {"agree": 4, "disagree": 0}, "on_each_pair's_order": {"agree": 4, "disagree": 0, "too_close_to_tell": 2}, "mean_difference": 0.185, "mean_absolute_difference_as_percent_of_the_mean_size": 10.3, "mean_absolute_difference_in_changes_between_members_as_percent_of_their_mean_size": 69.8}}}, {"quantity": "the threshold at 0 K of dissociative ionisation, in eV", "methods_and_checks": ["A threshold is the least energy that an electron has to bring for the parts at rest, with no barrier or resonance calculated, and a negative one means that the step gives out energy. Single points in PySCF, in a triple-zeta basis with diffuse functions (quadruple zeta for CCSD(T)), on ωB97X-D3(BJ) structures, with a shared spin–orbit shift and, unless the value is vertical, zero-point energy. A member may never have been made. Each ion has the lowest form that any start reached. Other isomers weren't searched for, and may lie lower. The check that follows covers only the members that are marked as within it. On 16 measured thresholds of dissociative ionisation (of halomethanes, three hydrides and three carbonyls), ωB97M-V is off by a mean of 0.25 eV (2.1%), which passes the limit of 3% that was set beforehand, as do its trends."], "members": [{"member": "e⁻ + GeF4 → GeF3⁺ + F + 2 e⁻", "ωB97M-V": 15.32, "PBE0-D3(BJ)": 15.23, "r²SCAN-D4": 15.37, "B2GP-PLYP-D3(BJ)": 15.36, "CCSD(T)": 15.46}, {"member": "e⁻ + GeF3Cl → GeF2Cl⁺ + F + 2 e⁻", "ωB97M-V": 14.58, "PBE0-D3(BJ)": 14.49, "r²SCAN-D4": 14.63, "B2GP-PLYP-D3(BJ)": 14.61, "CCSD(T)": 14.71}, {"member": "e⁻ + GeF2Cl2 → GeFCl2⁺ + F + 2 e⁻", "ωB97M-V": 14.01, "PBE0-D3(BJ)": 13.9, "r²SCAN-D4": 14.06, "B2GP-PLYP-D3(BJ)": 14.02, "CCSD(T)": 14.13}, {"member": "e⁻ + GeFCl3 → GeCl3⁺ + F + 2 e⁻", "ωB97M-V": 13.55, "PBE0-D3(BJ)": 13.43, "r²SCAN-D4": 13.58, "B2GP-PLYP-D3(BJ)": 13.54, "CCSD(T)": 13.65}], "agreement": {"margin": 0.05, "all methods": {"on_each_member's_sign": {"agree": 4, "disagree": 0}, "on_each_pair's_order": {"agree": 6, "disagree": 0}}, "PBE0-D3(BJ) against ωB97M-V": {"on_each_member's_sign": {"agree": 4, "disagree": 0}, "on_each_pair's_order": {"agree": 6, "disagree": 0}, "mean_difference": -0.103, "mean_absolute_difference_as_percent_of_the_mean_size": 0.7, "mean_absolute_difference_in_changes_between_members_as_percent_of_their_mean_size": 1.9}, "r²SCAN-D4 against ωB97M-V": {"on_each_member's_sign": {"agree": 4, "disagree": 0}, "on_each_pair's_order": {"agree": 6, "disagree": 0}, "mean_difference": 0.045, "mean_absolute_difference_as_percent_of_the_mean_size": 0.3, "mean_absolute_difference_in_changes_between_members_as_percent_of_their_mean_size": 1.0}, "B2GP-PLYP-D3(BJ) against ωB97M-V": {"on_each_member's_sign": {"agree": 4, "disagree": 0}, "on_each_pair's_order": {"agree": 6, "disagree": 0}, "mean_difference": 0.0175, "mean_absolute_difference_as_percent_of_the_mean_size": 0.2, "mean_absolute_difference_in_changes_between_members_as_percent_of_their_mean_size": 2.9}, "CCSD(T) against ωB97M-V": {"on_each_member's_sign": {"agree": 4, "disagree": 0}, "on_each_pair's_order": {"agree": 6, "disagree": 0}, "mean_difference": 0.123, "mean_absolute_difference_as_percent_of_the_mean_size": 0.9, "mean_absolute_difference_in_changes_between_members_as_percent_of_their_mean_size": 2.2}}}, {"quantity": "the threshold at 0 K of dissociative attachment, with the electron on what remains, in eV", "methods_and_checks": ["A threshold is the least energy that an electron has to bring for the parts at rest, with no barrier or resonance calculated, and a negative one means that the step gives out energy. Single points in PySCF, in a triple-zeta basis with diffuse functions (quadruple zeta for CCSD(T)), on ωB97X-D3(BJ) structures, with a shared spin–orbit shift and, unless the value is vertical, zero-point energy. A member may never have been made. Each ion has the lowest form that any start reached. Other isomers weren't searched for, and may lie lower. Thresholds of attachment aren't checked against measurements."], "members": [{"member": "e⁻ + GeF4 → GeF3⁻ + F", "ωB97M-V": 1.39, "PBE0-D3(BJ)": 1.42, "r²SCAN-D4": 1.55, "B2GP-PLYP-D3(BJ)": 1.54, "CCSD(T)": 1.66}, {"member": "e⁻ + GeF3Cl → GeF2Cl⁻ + F", "ωB97M-V": 1.32, "PBE0-D3(BJ)": 1.34, "r²SCAN-D4": 1.46, "B2GP-PLYP-D3(BJ)": 1.45, "CCSD(T)": 1.56}, {"member": "e⁻ + GeF2Cl2 → GeFCl2⁻ + F", "ωB97M-V": 1.26, "PBE0-D3(BJ)": 1.25, "r²SCAN-D4": 1.37, "B2GP-PLYP-D3(BJ)": 1.37, "CCSD(T)": 1.47}, {"member": "e⁻ + GeFCl3 → GeCl3⁻ + F", "ωB97M-V": 1.19, "PBE0-D3(BJ)": 1.16, "r²SCAN-D4": 1.27, "B2GP-PLYP-D3(BJ)": 1.27, "CCSD(T)": 1.37}], "agreement": {"margin": 0.05, "all methods": {"on_each_member's_sign": {"agree": 4, "disagree": 0}, "on_each_pair's_order": {"agree": 6, "disagree": 0}}, "PBE0-D3(BJ) against ωB97M-V": {"on_each_member's_sign": {"agree": 4, "disagree": 0}, "on_each_pair's_order": {"agree": 6, "disagree": 0}, "mean_difference": 0.0025, "mean_absolute_difference_as_percent_of_the_mean_size": 1.7, "mean_absolute_difference_in_changes_between_members_as_percent_of_their_mean_size": 31.8}, "r²SCAN-D4 against ωB97M-V": {"on_each_member's_sign": {"agree": 4, "disagree": 0}, "on_each_pair's_order": {"agree": 6, "disagree": 0}, "mean_difference": 0.123, "mean_absolute_difference_as_percent_of_the_mean_size": 9.5, "mean_absolute_difference_in_changes_between_members_as_percent_of_their_mean_size": 40.9}, "B2GP-PLYP-D3(BJ) against ωB97M-V": {"on_each_member's_sign": {"agree": 4, "disagree": 0}, "on_each_pair's_order": {"agree": 6, "disagree": 0}, "mean_difference": 0.118, "mean_absolute_difference_as_percent_of_the_mean_size": 9.1, "mean_absolute_difference_in_changes_between_members_as_percent_of_their_mean_size": 34.8}, "CCSD(T) against ωB97M-V": {"on_each_member's_sign": {"agree": 4, "disagree": 0}, "on_each_pair's_order": {"agree": 6, "disagree": 0}, "mean_difference": 0.225, "mean_absolute_difference_as_percent_of_the_mean_size": 17.4, "mean_absolute_difference_in_changes_between_members_as_percent_of_their_mean_size": 45.5}}}]}